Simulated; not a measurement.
{"formula": "Ca4H6O", "space_group": "P4_2/nmc", "property": "orbital make-up of the electronic states", "method": {"name": "r²SCAN, with Löwdin's projections of the states", "program": "our DFT code", "known_error": "In our tests on 61 crystals, our DFT code and VASP agreed within 0.05 eV on a centre and 1 point on a share nine times in ten, but another choice of orbitals often changes a share by 10 to 60% of itself, and typically moves a centre by 0.1 eV, or by 0.3 for an early metal's d and 0.7 for a metal's p."}, "notes": ["Our DFT code projects the states on free atoms' orbitals, made orthogonal by Löwdin's method, and our own script averages over energy, so counts and shares are approximate.", "A shell's centre is the mean energy of the middle 80% of its filled states, over all its element's atoms, and its marks are the means around their 10% and 90% points. Its count includes its share of the bonds, so a formally empty shell has one too.", "What a shell has below the lowest energy that is counted, as in the 2s bands of N, O and F, is left out, so its count can be short.", "Energies are from the valence-band top, and states are counted down to −12 eV. A shell may have gaps between its marks, so its centre is a mean and needn't be a level. Weight in a distant band can pull a mark far out, and the centre too.", "The shares of the highest filled and the lowest empty state are means over any states that are degenerate with them. Those within 0.3 eV can differ, since a flatter band nearby can outweigh that state.", "The rest of the states lies in shells that aren't named, such as most elements' outer s, or in no orbital, as between the atoms. Most metals' empty p shells aren't projected on, so their neighbours' counts and shares take in part of that weight.", "The empty d shell of Ca is projected on for the shares, and not for the counts.", "The d shell of Ca is wide enough to take in part of the neighbours' states, so its weight in the filled states can be too high.", "The remaining notes are on the crystal's structure and ground state.", "The gap in r²SCAN is typically 20 to 30% too narrow, by our tests."], "values": {"filled_shells": {"O 2p": {"electrons_per_atom": 5.4, "centre_eV": -1.36, "lower_mark_eV": -1.9, "upper_mark_eV": -1.0}, "H 1s": {"electrons_per_atom": 1.6, "centre_eV": -1.23, "lower_mark_eV": -2.7, "upper_mark_eV": -0.3}}, "shares_within_0.3_eV_of_the_valence_band_top_percent": {"H 1s": 63, "Ca 3d": 31, "O 2p": 5, "the rest": 2}, "shares_within_0.3_eV_of_the_conduction_band_bottom_percent": {"Ca 3d": 78, "O 2p": 5, "H 1s": 1, "the rest": 15}, "shares_of_the_highest_filled_state_percent": {"H 1s": 61, "Ca 3d": 32, "O 2p": 7, "the rest": 1}, "shares_of_the_lowest_empty_state_percent": {"Ca 3d": 77, "O 2p": 8, "the rest": 14}}, "structure": {"origin_choice": 2, "cell": {"a": 7.592, "c": 5.465}, "sites": [["Ca", "8g", 0.25, 0.005, 0.0494], ["O", "2a", 0.75, 0.25, 0.75], ["H", "4d", 0.25, 0.25, 0.3033], ["H", "8f", 0.5338, 0.4662, 0.25]], "relaxed_in": "r²SCAN", "starting_structure": "a calculated one from the Alexandria database"}, "ground_state": {"method": "r²SCAN", "program": "our DFT code", "energy_above_hull_meV_per_atom": 33, "magnetic_order": "none"}, "run_times": {"this_property": ["Our DFT code, r²SCAN single point with density of states, 2 runs (22 atoms, 80 k-points, 640-point k-mesh for the density of states): 20 to 35 s each on 16 vCPUs.", "Of these, the runs added for the analysis of the shells (methods run: r²SCAN) used 9.3 vCPU-minutes.", "Of these, the runs added for the analysis of the band edges (methods run: r²SCAN) used 5.3 vCPU-minutes.", "A calculation may also rest on runs that weren't added for it."]}}